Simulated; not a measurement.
{"formula": "Y2Pd12Ga7", "space_group": "P-3", "property": "plasma frequency and Fermi velocity", "method": {"name": "r²SCAN", "program": "The DFT code and BoltzTraP2 26.3.1", "known_error": "In our tests on 28 metals, its plasma frequencies missed the measured ones by 13% in the median and were mostly too high, most of all in the magnets Fe and FeSn, at 1.7 and 2.6 times the measured."}, "notes": ["BoltzTraP2 interpolated the bands from 2146 irreducible k-points. The sums over the Fermi surface are at 300 K, without spin–orbit coupling. The plasma frequency is Drude's, unscreened. All electrons are taken to have one mean free path λ, which isn't calculated. Correlations that make electrons heavier are left out."], "values": {"plasma_frequency_eV": 3.36, "rms_fermi_velocity_1e5_m_per_s": 4.06, "resistivity_times_mean_free_path_1e-16_ohm_m2": 20.3, "lowest_plasma_frequency_eV": 3.32, "highest_plasma_frequency_eV": 3.42, "resistivity_times_mean_free_path_along_best_axis_1e-16_ohm_m2": 18.9, "resistivity_times_mean_free_path_along_worst_axis_1e-16_ohm_m2": 21.2}, "structure": {"cell": {"a": 10.173, "c": 3.874}, "sites": [["Y", "2d", "1/3", "2/3", 0.2552], ["Pd", "6g", 0.0646, 0.4444, 0.7492], ["Pd", "6g", 0.1168, 0.2596, 0.2548], ["Ga", "1a", 0, 0, 0], ["Ga", "6g", 0.1146, 0.7115, 0.7538]], "relaxed_in": "r²SCAN", "starting_structure": "a calculated one from the Alexandria database"}, "ground_state": {"method": "r²SCAN", "program": "dft", "energy_above_hull_meV_per_atom": 38, "magnetic_order": "none"}, "notes_on_the_results": {"notes": ["The plasma frequency is 3.32 eV in the ab plane and 3.42 along c, with a root mean square of 3.36. On their own k-mesh, these sums have 0.43 states per eV and atom at the Fermi level.", "The resistivity times λ is 21.2 × 10⁻¹⁶ Ω m² in the ab plane and 18.9 along c, with a harmonic mean of 20.3."]}, "run_times": {"this_property": ["r²SCAN single point with band energies, 13 runs (21 atoms, 144 k-points): from 29 s (bands at 55 k-points) to 2.3 min (bands at 439 k-points) on 16 vCPUs, summing to 19 min.", "BoltzTraP2, band interpolation and Boltzmann transport, 5 runs (21 atoms, 9 bands): from 3 s (55 irreducible k-points) to 25 s (2,146 irreducible k-points) on 4 vCPUs (AMD EPYC), summing to 42 s.", "Together these used 5.2 vCPU-hours."]}}